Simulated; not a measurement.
{"formula": "CuAg4", "space_group": "I4/mmm", "property": "optical response and colour of a metal", "method": {"name": "r²SCAN", "program": "dft", "known_error": "In our tests on 21 metals, its reflectance near 633 nm missed the measured one by 4 percentage points in the median, but by 19 to 28 in copper, TiN and AuAl₂, and in an earlier test by 38 in VN."}, "notes": ["The spectrum is that of independent particles, without local fields or spin–orbit coupling. The free electrons' damping isn't calculated, but taken as 0.1 eV. The transitions between bands are smeared by 0.1 eV, and their lifetimes, which would smooth peaks and dips, are left out.", "A reflectance is a flat surface's at normal incidence, and the colour is that of its mirror reflection in daylight. They and ε are means over polarisations. The film is free-standing and has that mean ε, and the sunlight is AM1.5G. The sphere is far smaller than the wavelength, and a value for a range is a mean over photon energy.", "r²SCAN puts the filled d bands of Cu and Ag too high, so any transitions from them begin too low, in a true metal by some tenths of an eV.", "The lowest plasmon is taken as the first energy at which ε₁ rises through zero with an ε₂ under 2, or under 5 if that zero is sharp. The strongest peak of energy loss can lie far higher."], "caution": "The crystal's structure or ground state is in some doubt; see the notes after the results.", "values": {"unscreened_plasma_energy_of_free_electrons_eV": 8.85, "least_unscreened_plasma_energy_over_polarisations_eV": 8.64, "polarisation_of_plasmon_and_onset": "none, as they are those of the mean ε", "lowest_plasmon_eV": 7.31, "interband_onset_eV": null, "reflectance_percent": {"450 nm": 64, "550 nm": 87, "633 nm": 95, "650 nm": 96}, "permittivity_at_633_nm": {"ε1": -15, "ε2": 1.6}, "interband_ε2": {"0.5 eV": 19, "0.75 eV": 9.1, "1 eV": 2.7, "1.25 eV": 1.2, "1.5 eV": 0.66, "2 eV": 0.65, "3 eV": 3.2, "5 eV": 4.0}, "plasmonic_quality_−ε1/ε2_at_633_nm": 9.8, "colour_CIELAB": {"L*": 95, "a*": 0, "b*": 17, "C*": 17}, "sunlight_absorbed_by_an_opaque_piece_percent": 12, "daylight_through_a_10_nm_film_percent": 59, "width_of_hyperbolic_range_eV": 0.0, "absorption_of_a_small_sphere_in_water_um2_per_um3": {"400 to 700 nm": 40, "700 to 1350 nm": 0.47}, "mean_interband_ε2_from_800_to_2500_nm": 5.7}, "structure": {"cell": {"a": 2.862, "c": 19.7}, "sites": [["Cu", "2a", 0, 0, 0], ["Ag", "4e", 0, 0, 0.1968], ["Ag", "4e", 0, 0, 0.41]], "relaxed_in": "r²SCAN", "starting_structure": "a calculated one from the Open Quantum Materials Database"}, "ground_state": {"method": "r²SCAN", "program": "dft", "energy_above_hull_meV_per_atom": 52, "magnetic_order": "none"}, "notes_on_the_results": {"notes": ["The free electrons' plasma energy is 8.85 eV (8.9 across c and 8.6 along c). The mean ε₁ first rises through zero at 3.61 eV, but with an ε₂ of 3.5 that is too damped to count as a plasmon. With such a loss a zero counts only if its width is under a fifth of its energy, and this one's width is 1.17 eV. The lowest zero that is sharp, or has little loss, is the plasmon at 7.31 eV. By axis, the lowest plasmons are: 7.35 eV (a zero at 3.61 eV is too damped) across c and none under 8 eV (a zero at 3.62 eV is too damped) along c.", "Up to 8 eV, the mean ε₂ of the transitions between bands has local peaks of 3.4 at 2.8 eV and 5.8 at 4.0 eV. It is already over 1 at 0.3 eV, the lowest energy that is looked at, so no onset is given. But it falls under 1 higher up. Counting only energies below 5 eV, it stays there longest from 1.33 eV, and that stretch ends at 2.09 eV. A clear window, in which it stays under 1 just above the plasmon, is looked for only where the plasmon lies under 5 eV.", "Between 0.5 and 5 eV, a small sphere of it in water absorbs with its most prominent peak at 3.20 eV, where its cross-section for each volume is 108 μm² per μm³ and ε is −2.8 + 2.9i for the polarisation that absorbs most. The sphere's plasmon needs ε₁ near −3.5 and a small ε₂.", "From 7.24 eV to 7.34 eV, ε₁ is negative for one polarisation and positive for another, and that is the widest of several such stretches. But to count as hyperbolic it has to be larger in size than ε₂ in both, and no such range is 0.05 eV wide. Within that stretch it comes nearest at 7.29 eV, where ε is −0.05 + 2.0i across c and 0.06 + 2.0i along c.", "The remaining notes are on the crystal's structure and ground state.", "Another structure of this formula, one from OQMD in space group P4/nmm, lies 18 meV per atom below the crystal."]}, "run_times": {"this_property": ["r²SCAN single point with independent-particle optics (5 atoms, 675 k-points, 75 bands, k·p interpolation between the k-points): 62 s on 4 vCPUs (Intel Xeon)."]}}